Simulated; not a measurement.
{"formula": "ZnSiO3", "space_group": "C2/c", "property": "barrier to an ion's migration", "of": {"ion": "Zn", "charge": 2, "mechanism": "vacancy", "path": "the easiest that leads in all three directions"}, "method": {"name": "r²SCAN in a supercell, on paths from nudged elastic bands in the learned potential PET-MAD", "program": "The DFT code, with UPET 0.3.1 and ASE 3.30 for the paths", "known_error": "For doubly charged ions in crystals without moments we have compared only four barriers with measurements, which plain r²SCAN missed by 0.1 to 0.3 eV, three of them too low."}, "notes": ["The barrier is the least energy, above the lowest form of one isolated vacancy, at which the hops that were found join into one network in three directions. The energy to make the vacancy, its binding to other defects, and zero-point motion are left out.", "The supercell has 60 atoms and repeats every 9.2 Å, with the crystal's lattice held. The vacancy is made by removing Zn²⁺, against a uniform background charge, so no polaron goes with it.", "The potential's own figures come from structures that the learned potential PET-MAD relaxed and DFT didn't. The potential was trained on r²SCAN, and has no notion of charge.", "An element's sites are numbered in the order in which the structure lists them.", "The search follows a limited number of forms and hops, and can miss a lower path.", "Fixed settings of the search for hops, unless a run says otherwise: BFGS relaxes the defect's forms to 0.015 eV/Å or for 150 steps, whichever comes first. Each hop is first relaxed halfway along, in up to 5 of the roomiest ways past the atoms in between. Only hops that may bear on a barrier, and a few more, get a band, by one of those ways. Another way gets one only if its middle lies below that band's top, so a lower way can be missed. A band starts with 5 to 9 images between its ends, and has springs of 1 eV/Å² and the improved tangent. FIRE moves it to 0.3 eV/Å or for 25 steps, and then, with its top image climbing and looser limits for the others, to 0.04 eV/Å or for 80 steps. A band that passes a resting place is split there. A top image that hasn't settled is then moved on its own, by BFGS. A hop is given up if its ends relax to other places, if over 0.12 eV/Å is left on its top image, or if an atom jumps over 2.2 Å between images. In a larger cell BFGS relaxes each form and saddle to 0.01 eV/Å or for 110 steps, with a saddle kept from moving along its unstable mode, or along its band if none is found. It counts as lost there if its fastest atom's distance to one of its 4 nearest neighbours changes by over 0.3 Å. Any band still running 120 minutes into the search is stopped, and so is any relaxation at 180 minutes.", "Fixed settings of the denser bands in PET-MAD: up to 12 hops that still have no saddle, and may decide the easiest path or the barrier that was asked for, get such bands from two starts, and keep the lower. Those have 7 to 35 images between their ends, whatever number the run has set, and springs of 5 eV/Å². FIRE moves them whole for up to 250 steps, and only then do their top images climb, by BFGS. They are given up 220 minutes into the search, and in this potential the search's other two limits on time are 180 minutes longer than usual.", "Fixed settings of DFT's correction of a hop: it takes up to 10 quasi-Newton steps, which start from the potential's force constants and move no atom over 0.2 Å. They end once the next is predicted to change the energy by under 0.02 eV, or 0.06 after the last that is allowed, and that change is added. A saddle whose first forces reach 0.15 eV/Å (rms) is also tested by a step off it, if any step is left.", "The remaining notes are on the crystal's structure and ground state.", "The measured crystal that matches it was made under high pressure, and may be only metastable at normal pressure.", "The gap in r²SCAN is typically 20 to 30% too narrow, by our tests."], "caution": "Some of these results are doubtful; see the notes after them.", "structure": {"cell": {"a": 9.8, "b": 9.204, "c": 5.294, "beta": 111.72}, "sites": [["Zn", "4e", 0, 0.109, 0.25], ["Zn", "4e", 0, 0.766, 0.25], ["Si", "8f", 0.1976, 0.4154, 0.2334], ["O", "8f", 0.1207, 0.2606, 0.1253], ["O", "8f", 0.1231, 0.0865, 0.644], ["O", "8f", 0.1448, 0.4735, 0.4737]], "relaxed_in": "r²SCAN", "starting_structure": "a measured one from the Crystallography Open Database"}, "values": {"barrier_in_all_three_directions_eV": 2.33, "hops_calculated_in_DFT": [{"between": "Zn2 and Zn2", "length_Å": 4.64, "saddle_above_the_lowest_form_eV": 2.33}, {"between": "Zn2 and Zn1", "length_Å": 5.11, "direction": "in the ab plane", "saddle_above_the_lowest_form_eV": 2.87}, {"between": "Zn2 and Zn1", "length_Å": 5.91, "saddle_above_the_lowest_form_eV": 2.9}], "energy_above_the_lowest_form_eV": {"Zn2": 0.0, "Zn1": 0.37}, "neighbours_of_the_moving_ion": {"at_the_limiting_saddle": "2 O at 1.79 Å, 1 more O at 2.38 Å and 2 Si at 2.45 Å", "nearest_other_atom_there": "O at 2.48 Å", "nearest_O_there_had_they_not_moved": "1.62 to 1.65 Å", "nearest_O_when_it_is_on_its_lattice_site": "4 at 1.91 to 2.03 Å"}, "by_the_learned_potential_alone": {"barrier_in_all_three_directions_without_size_correction_eV": null, "energies_along_the_limiting_hop_without_size_correction_eV": [0.0, 0.26, 0.66, 1.21, 1.76, 2.05, 1.72, 1.17, 0.51, 0.21, 0.0], "limiting_hop_bows_by_Å": 0.6}}, "ground_state": {"method": "r²SCAN", "program": "dft", "energy_above_hull_meV_per_atom": 28, "magnetic_order": "none"}, "notes_on_the_results": {"notes": ["As the potential relaxes it in this supercell, without DFT, the vacancy is lowest at Zn2. It is 0.30 eV higher at Zn1.", "The path also needs 2 other kinds of hop, with lower saddles, which this calculation left to the potential.", "The barrier isn't corrected for the strain between the defect and its periodic copies, which is often worth 0.1 eV. The potential's correction, from a cell of 300 atoms (15.4 Å), wasn't applied, since not every form and saddle could be followed into that cell. With the larger cell's energies, the potential's own barrier would go from 2.05 to 1.50 eV. No elastic band was run there, and its forms and saddles were only relaxed again, so one of them may have turned into another. By a sum over point charges, the charge's interaction with its copies makes the barrier too high by about 2.8 eV divided by the static permittivity, which wasn't calculated.", "On the potential's vacancy and saddle, r²SCAN found forces of 0.36 eV/Å (rms). Relaxing them in r²SCAN moved atoms by up to 0.09 Å. That took 1 step for the vacancy and 2 steps for the saddle.", "Of 11 candidate hops, the potential has a finished band for 6. The search dropped 1 of the 11 beforehand, for lying over about 5 eV halfway or for sliding to another resting place. With no correction for the cell's size, it has the limiting hop's top at 2.05 eV. The lowest hops that this calculation left to the potential are one from Zn2 to Zn1, of 2.89 Å in the bc plane, with its top at 0.75 eV; one from Zn2 to Zn1, of 3.16 Å along b, at 0.95 eV; one from Zn1 to Zn1, of 3.32 Å in the bc plane, at 1.84 eV. Those with no finished band include one from Zn1 to Zn1, of 5.31 Å along ⟨212⟩, whose roughly relaxed middle lies at 3.16 eV.", "The easiest path, which crosses the crystal along c, takes 0.74 eV with a size correction, by a calculation that rests partly on structures which only the potential relaxed.", "The potential's own barrier has no value, since the top of a hop that may decide the barrier changes from 2.77 to 1.50 eV between supercells of 60 and 300 atoms. Taken as they stand, its energies give 2.05 eV in this supercell.", "In the supercell the potential has 0.75 eV for the saddle that limits its own easiest path, and on the same structures, with no atom moved, a second potential, PET-OMat, has 0.83 eV."]}, "run_times": {"this_property": ["The learned potential PET-MAD, relaxations and nudged elastic bands for a vacancy's hops, then single points of the smaller cell in PET-OMat (59 atoms, at least 6 paths, minima and saddles relaxed again with 299 atoms): 25 min on 16 vCPUs (AMD EPYC).", "The learned potential PET-MAD, finite-difference Hessian to precondition DFT's steps, 5 runs (59 atoms): 34 to 50 s each on 4 vCPUs (Intel Xeon), summing to 3.3 min.", "r²SCAN single point, 2 runs (59 atoms, 1 k-point, charged cell): 12 to 13 s each on 4 vCPUs (AMD EPYC).", "r²SCAN single point, 13 runs (59 atoms, 1 k-point, charged cell): 11 to 15 s each on 4 vCPUs (AMD EPYC), summing to 2.9 min.", "Together these used 7.2 vCPU-hours."]}}